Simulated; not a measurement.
{"formula": "SrV2O(PO4)2", "space_group": "Pnma", "property": "magnetic ordering temperature, exchange couplings and magnons", "method": {"name": "r²SCAN+U (U = 1 eV on V) fit to collinear orders' energies, with a classical Monte Carlo", "program": "The DFT code and UppASD 6.0.2", "known_error": "On oxides and fluorides with a U it was mostly too low, and came within a quarter of the measured ordering temperature for 7 of 9 in our first test but only 1 of 11 in a second, where it gave 0.1 to 2 times the measured one, and it was far too high for a ferromagnetic iodide."}, "notes": ["These values belong to the calculated collinear order, which may well not be the real one, and another order would have others.", "The couplings are from the energies of collinear orders, with the relaxed crystal held. 13 runs were made, in cells of up to 112 atoms. The k-meshes have 12 to 24 points.", "The Curie–Weiss temperature is much rougher than an ordering temperature, and can have the wrong sign where couplings compete.", "A coupling's neighbours are the number of such pairs that an atom of its first site has, on average.", "With the same couplings, quantum spins S would have mean-field and Curie–Weiss temperatures (S + 1)/S times as large as these classical ones.", "With a U the couplings and magnons may still be too strong. Classical spins order too low, which can hide that in the temperature.", "An element's sites are numbered as they come in the structure.", "The remaining notes are on the crystal's structure and ground state.", "In our tests on oxides, the gap in r²SCAN with a U missed measured ones by 0.5 eV on average, and was about as often too wide as too narrow.", "r²SCAN+U can choose the wrong magnetic order, or give one to a crystal that really has none."], "caution": "The crystal's structure or ground state is in some doubt; see the notes after the results.", "values": {"curie_temperature_K": null, "mean_field_temperature_K": 112, "curie_weiss_temperature_K": 109, "model_keeps_the_order": true, "magnon_bandwidth_meV": 49, "spin_wave_stiffness_meV_Å2": 7.3, "exchange_stiffness_pJ_per_m": 0.07, "mean_spins_with_what_they_induce_μB": {"V1": 2.0, "V2": 2.0}, "chief_couplings": [{"pair": "V1–V1", "distance_Å": 3.28, "neighbours": 2, "J_meV": 4.5}, {"pair": "V1–V2", "distance_Å": 3.5, "neighbours": 2, "J_meV": 12.1}, {"pair": "V1–V2", "distance_Å": 5.46, "neighbours": 2, "J_meV": 0.27}, {"pair": "V1–V2", "distance_Å": 5.81, "neighbours": 2, "J_meV": -0.49}, {"pair": "V1–V2", "distance_Å": 5.81, "neighbours": 2, "J_meV": 0.3}, {"pair": "V2–V2", "distance_Å": 5.23, "neighbours": 2, "J_meV": -0.7}]}, "structure": {"cell": {"a": 14.227, "b": 6.569, "c": 7.538}, "sites": [["Sr", "4c", 0.2189, 0.25, 0.1227], ["V", "4a", 0, 0, 0], ["V", "4c", 0.1169, 0.25, 0.6551], ["P", "4c", 0.3099, 0.25, 0.6111], ["P", "4c", 0.4386, 0.25, 0.1461], ["O", "4c", 0.0126, 0.25, 0.4975], ["O", "4c", 0.0551, 0.25, 0.8759], ["O", "4c", 0.2339, 0.25, 0.4656], ["O", "4c", 0.2508, 0.25, 0.7822], ["O", "4c", 0.4902, 0.25, 0.3283], ["O", "8d", 0.1262, 0.5638, 0.6393], ["O", "8d", 0.1264, 0.5611, 0.1014]], "relaxed_in": "r²SCAN+U (U = 1 eV on V)", "starting_structure": "a measured one from the Crystallography Open Database"}, "ground_state": {"method": "r²SCAN+U", "program": "dft", "energy_above_hull_meV_per_atom": 0, "magnetic_order": "ferromagnetic", "kind_of_order_is_decided_in_this_method": false}, "notes_on_the_results": {"notes": ["They are fitted to E = −Σ J e·e over pairs of unit vectors, so a positive J favours parallel spins. There are 7 couplings, out to 6.3 Å, which take in those of longer bonds. Of the couplings, 1 is too small to tell from none, and taken as none. The fit misses the energies by 0.11 meV per spin, where those energies span 24 meV per spin.", "All of one atom's couplings add up to: V1 +33.5, V2 +23.1 meV.", "In the model this order is stable against every small turn, so no spiral, canting or other order lies lower.", "In a classical Monte Carlo (UppASD) it orders at 21 K, against 112 K in mean field. In one direction the order has next to no stiffness, so the Monte Carlo's figure depends much on the shape of the sample that was simulated, and isn't given as a value.", "The magnons are from linear spin-wave theory without anisotropy. Their stiffness is the geometric mean of three principal values that run from 0.60 to 43 meV Å².", "The remaining notes are on the crystal's structure and ground state.", "The magnetic order is undecided, since the lowest states are too close to rank with confidence."]}, "run_times": {"this_property": ["r²SCAN+U single point, 13 runs (spin-polarised): from 33 s (56 atoms, 24 k-points) to 1.8 min (112 atoms, 12 k-points) on 16 vCPUs (AMD EPYC), summing to 15 min.", "UppASD, classical Heisenberg Monte Carlo temperature scan with the model's ground state and spin waves (8 spins and 40 couplings per cell, supercells of some thousands of spins): 38 s on 16 vCPUs (AMD EPYC).", "Together these used 4.2 vCPU-hours."]}}